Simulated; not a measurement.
{"film": "Ir", "face": "Ir(111)", "precursor": "Ir(C2H4)2(acac)", "co_reactants": ["Si2H6"], "abbreviations": {"Hacac": "acetylacetone (enol), C5H8O2", "acac": "acetylacetonate, C5H7O2"}, "about": "A calculated cycle of thermal atomic layer deposition (ALD), in growth on one face of the film itself, so it says nothing of nucleation on another material. Its values are calculated, and use a measurement only where they say so. The precursor and the process may never have been tried, and volatility wasn't calculated. * marks an adsorbed species, (g) a gas and (s) a solid. Formulas show which atoms are joined, and no multiple bonds.", "caveat": "In rev-vdW-DF2's tests of this slab with Cl, CO and an adatom, a finer k-mesh than the energies' moved an energy of adsorption by up to 0.02 eV (1.0%), a wider cell (where the site was the same) by 0.05 eV (2.3%), and more held layers by 0.06 eV (2.9%), where the percentages are of those energies' mean size.", "series": ["Thermal ALD on Ir(111) with Si2H6, in which the metal's precursor changes", "Thermal ALD on Ir(111) from Ir(C2H4)2(acac), in which the co-reactant changes", "Thermal ALD from Ir(C2H4)2(acac) and Si2H6, in which the film or its face changes"], "conditions": "Ir(C2H4)2(acac) at 10 Pa for 2 s, then Si2H6 at 100 Pa for 10 s, each followed by 5 s in vacuum.", "method": {"slab": "The slab was cut from the crystal at rev-vdW-DF2's lattice (a = 3.859 Å), and is 11.1 Å thick, with its lowest 67% of atoms held.", "dft": "Plane-wave PAW DFT in our DFT code. Each adsorbed fragment and each step was calculated alone on a slab about 11 to 14 Å wide. Learned potentials proposed poses and paths, and rev-vdW-DF2 gave the structures and the adsorbates' harmonic vibrations. r²SCAN+rVV10, optB88-vdW and RPBE are single points on those. optB88-vdW is close kin to rev-vdW-DF2, so their agreement shows little. RPBE has no dispersion, and can leave a molecule unbound on those structures, which acts as a false barrier to its landing, so its kinetics means little for bulky precursors.", "network": "The steps were listed by rule: the loss of each ligand, the scissions of small fragments, chosen transfers of H and of ligands, and the ways to volatile products. A step outside that list may be faster. A metal complex or silane that any of our cycles doses is taken only in the pose in which it lands, even where a step makes it on the face. Some have a form that is lower by 0.2 to about 2 eV, so such a step can be far too slow. A larger ligand breaks down only by the one or two routes that a rough search with the learned potential PET-MAD found easiest, and takes H in one order. That choice matters: for one Ru precursor, adding other cycles' carbon fragments cut the growth 7 to 600 times, and the precursor's own deposition thousands of times.", "rates": "Harmonic transition-state theory, on the adsorbates' own modes less a saddle's lowest, with those under 50 cm⁻¹ raised to that, and ideal gases with their full entropy. There's no tunnelling, and equivalent paths count once. Diffusion and a molecule's landing in its adsorbed state are assumed to have no barrier. An atom joins or leaves a solid, with no barrier, as a bare adatom. On a flat face a lone one usually lies well above the solid, so the last ligand may leave more easily at a real step or island. A metal atom can also do so with one of the face's O, as at a kink, and in a further run with one halogen. Either can give etching, which may or may not be real. Where DFT's layers of a compound film's own elements, or of Al or Zn, gather into islands, atoms also pass straight between those and the solids, which can speed etching as well as growth, though a step's values are a lone adatom's. Other atoms first have to leave theirs.", "simulation": "Our own mean-field rate equations, with 15 sites a nm² and nothing fitted to measurements, ran from the clean face for up to 100 cycles. Residues can go on building up for thousands, so even a growth that isn't marked as still changing may later fall, or stop. By-products never return, one with a metal, Si or B but no C or H leaves no faster than its vapour pressure in that functional allows (where it isn't also a reactant, and the calculated solids and 100 Pa of O2 can make it up; RPBE's is often many powers of ten above the others', and can give false etching), and the face keeps its structure. In a cycle, residues stay on top and block the face, and a solid that their chemical potentials favour is only noted. The precursor was also run by itself, on the steps that all its cycles on this face share, and once more with its metal's carbides, nitrides, oxides and phosphides free to grow and one atomic layer of the film within reach. Any carbon of its own can also become graphite, with no barrier, in a third such run, and in no other. In those three its own O, and its N except on a nitride, are crowded as its other fragments are. No other solid has a surface of its own, so the model can miss the growth of an oxide that ends a real window. The cycles ended sooner only where they repeated exactly, or were very slow to integrate. Any others are marked as still changing if their deposit varied by over 5% plus 0.005 atoms a nm² in the last 30, unless they swing. A swing's mean can depend on the time steps. Si or B that nothing takes up stays adsorbed, so its dose limits itself by assumption. Bare foreign adatoms that are under 1e-20 a site name no solid, unless the face also holds islands of them, or bare carbon chains.", "crowding": "A fragment's binding weakens as in DFT's layers of it, or of one with the same two or more atoms other than H, and steeply beyond the densest, which a small cell can make too sharp for a large ligand. Any other, and NH3, is raised by the layer's spreading pressure times its van der Waals footprint, and if it's volatile by at most its binding. Any attraction in DFT's layers is left out, unless single atoms gather into islands. A gas with a calculated vapour pressure counts as volatile above 1e-4 Pa, a sharp switch that can itself start or stop the growth. Only this cycle's own layers lend their curves, so another cycle on this face may crowd the same fragment differently. A molecule that may lie on top of the layer takes almost no room, so one that evaporates slowly can pile up past a layer. A metal complex's saddle is raised as its reactants are, and any other by the mean of its two sides. There are no hydrogen bonds between unlike species, so NH3 and H2O are hindered too much. In 5678 of our rev-vdW-DF2 calculations of a fragment or a saddle in a layer of another, made after this rule was chosen, the mean rise was 0.52 eV, and 0.80 eV by this rule, whose mean error was 0.50 eV (77% of the rises' mean size). 40% of those layers were of O, CO, Cl or F, and 75% on pure metals. A full layer can jam, since a step's products need their whole size in it, which can give a false lack of growth. Growth can be very sensitive to those sizes: making one residue 7% smaller cut one cycle's a hundredfold, and giving fragments that differ only in H their own sizes, in place of one, moved some onsets by over 200 K, in several functionals alike. The model also assumes that H crowds only H, that bare metal atoms crowd only each other, that a co-reactant's own O, N, halogen, Si, B, Al or Zn species crowd only each other (but for O beside a halide or oxide precursor), and that all the rest crowd each other. In DFT's layers those groups do crowd each other. The assumption stands in for a real layer's defects and for reactions on top of it, so the groups' amounts can add up to more than a real face holds. One further run has a single group. Where a layer was calculated in two cells, and its lone fragment binds more strongly in the wider one than in the narrower, that gain is left out, as is any smaller repulsion."}, "checks_against_measurements": ["This model missed our pass mark against published processes (70% of each outcome right, and temperatures within 50 K, better than guessing their median and 75% in order). So did an earlier version, whose cases guided its changes. It ran at its own doses, on flat faces, and is fitted to no case, but wasn't built blind to any. Growth counted, self-limited or not, at any temperature that the paper tried, unless one foreign solid stayed favoured. The figures are rev-vdW-DF2's. Its new cases are too few for a pass. Of 6 processes that grew the metal, it grew it in 3, but all of those are just old cases with one more dose. In 6 that grew an oxide or a nitride, it grew no metal, but nothing else either. For 7 precursors, its temperatures of decomposition were a mean 219 K from the published ones (42% of the absolute temperature; +162 K with its sign), or 120 K (23%; +40 K) if their carbon can become graphite, against 85 K for guessing their median. Many of the published ones are only upper bounds, and one is disputed. On the old cases, which are no test of the changes, it grew the metal in 19 of the 24 that did (RPBE in 4, and rev-vdW-DF2 in 2 if every adsorbate crowds every other), and wrongly in 3 of the 11 that didn't. It was off by 78 K (16%; +58 K) in 18 lowest reported temperatures of growth, against 47 K for guessing, and by 267 K (50%; +255 K) in 8 of decomposition, or 126 K (24%; +37 K) with graphite, against 86 K. Temperatures outside 50 to 650 °C count as those ends, and without graphite 9 of the 15 precursors didn't decompose below 650 °C. Most of the processes that grew the metal burn the ligands of Ru, Rh or Ir, and none confirms the model's growth from a chloride, or of a silicide or an aluminide.", "Against the tabulated enthalpies of 26 whole reactions of 12 precursors (halides, carbonyls and RuO₄), for each molecule of precursor, the mean absolute error was 1.57 eV (47% of the mean size) in rev-vdW-DF2, 1.59 (47%) in r²SCAN+rVV10, 1.94 (57%) in optB88-vdW and 1.76 (52%) in RPBE. Every one was too far uphill in every method, so the methods' spread doesn't show this error. VASP repeated three of them in all but RPBE, and was a further 0.05 to 0.36 eV uphill (2% to 13% of the error). In rev-vdW-DF2, 93 differences between them of over 0.3 eV (5.1 on average) were 15% off, and 95% had the right sign. So rev-vdW-DF2 missed our pass mark (0.5 eV and 15%). For 3 that burn two precursors' ligands, the mean absolute error was 5.53 eV (8.9% of the mean size) in rev-vdW-DF2, 4.46 (7.1%) in r²SCAN+rVV10, 5.67 (9.1%) in optB88-vdW and 4.88 (7.8%) in RPBE. So rev-vdW-DF2 missed our pass mark (the same).", "Against 15 barriers of small molecules on Ru, Rh, Ir and NiAl, derived from measurements (three are those of functionals that match molecular beams, one of them RPBE), the mean absolute error was 0.41 eV (46% of the mean size) in rev-vdW-DF2, 0.50 (55%) in r²SCAN+rVV10, 0.35 (39%) in optB88-vdW and 0.16 (18%) in RPBE. On average rev-vdW-DF2 put the 7 from the gas 0.56 eV (77%) too low, the 5 splittings on the surface 0.29 eV (31%) too low and the 3 recombinations 0.28 eV (22%) too high. In rev-vdW-DF2, 29 differences between them of over 0.2 eV (0.87 on average) were 58% off, and 86% had the right sign. So rev-vdW-DF2 missed our pass mark (0.2 eV and 25%, with differences under 50% off and 85% right in sign). RPBE met it. Trends between faces are barely tested. No measured case had a halogen, a precursor or a large ligand, or was on Mo or a silicide.", "Against 9 binding energies of H, O and small molecules on Ru, Rh and Ir, derived from measurements, the mean absolute error was 0.33 eV (29% of the mean size) in rev-vdW-DF2, 0.49 (43%) in r²SCAN+rVV10, 0.33 (29%) in optB88-vdW and 0.29 (25%) in RPBE. In rev-vdW-DF2, all of them were too strong. RPBE's error is mostly that of NH₃ and two alkanes, which it binds too weakly or not at all. In rev-vdW-DF2, 7 differences between them of over 0.2 eV (0.61 on average) were 25% off, and 100% had the right sign. So rev-vdW-DF2 missed our pass mark (0.2 eV and 25%, with differences under 50% off and 85% right in sign). Trends between faces are barely tested. No measured case had a halogen, a precursor or a large ligand, or was on Mo or a compound."], "this_network": {"fragments": 62, "steps": {"with a saddle": 78, "with no saddle on their lowest proposed path": 6, "with an estimated top": 5, "dropped, since a fragment of theirs falls apart by itself": 4}, "layers": 14}, "how_steps_are_given": "Each functional's list is the reaction energy and the barrier (electronic, in eV), and log10 of the rate constant per second at 200, 300 and 400 °C. All are for the bare face, and count from reactants that lie apart, so crowding changes them. A rate is the constant times each reactant's coverage, and a landing's is for one site at its dose's pressure. The bonds and the prefactor are rev-vdW-DF2's, and the prefactor goes with the electronic barrier at 300 °C. The lists of fastest steps rank only scissions, chosen transfers and desorption, and not additions or most other reverse steps, which may be faster.", "cycle": {"simulation": "rev-vdW-DF2's at 350 °C", "outcome": "unlimited growth, with solid SiC favoured", "its last cycle's balance for each Ir atom, to two figures, without traces but with side reactions, which an endless supply of gas can make huge": "Ir(C2H4)2(acac)(g) → Ir(s) + 1.9 C2H4(g) + 1.6 C2H2(g) + 2 CO(g) + 2.1 H2(g)", "route": "One closed route along that cycle's net flows, for one unit of Ir. Others run beside it, so its net reaction needn't be the balance. On balance this route takes up no Si2H6.", "net": {"reaction": "Ir(C2H4)2(acac)(g) → Ir(s) + 2 C2H4(g) + 3/2 C2H2(g) + 2 CO(g) + 2 H2(g)", "electronic energy, and free energy at 200, 300 and 400 °C with each gas at 1 bar, in eV": {"rev-vdW-DF2": [6.45, 1.0, 0.03, -0.94], "r²SCAN+rVV10": [7.11, 1.66, 0.69, -0.28], "optB88-vdW": [6.29, 0.84, -0.13, -1.09], "RPBE": [5.42, -0.04, -1.0, -1.97]}, "agreement": "The functionals disagree on the sign at 300 °C, where they differ by up to 1.69 eV, or 365% of its mean size.", "by_other_methods": {"about": "Enthalpy at 298 K, partly from measurement. The gases and the solid's free atoms are in each method, in Gaussians, with rev-vdW-DF2's vibrations. The atoms condense by their elements' measured enthalpies of sublimation (CRC Handbook, 2000), and a compound forms from its elements in rev-vdW-DF2. It has no spin–orbit coupling, whose lowering of a heavy atom would put deposition further downhill. No rate or simulation uses it. Against the tabulated enthalpies of 12 reductions of gaseous halides and oxides by H₂, the mean absolute error was 0.46 eV (20% of the mean size) in ωB97M-V, 0.55 (23%) in ωB97M(2) and 0.35 (15%) in CCSD(T). So ωB97M-V missed our pass mark (0.5 eV and 15%). On the 26 reactions by which the slabs' methods were checked, the mean absolute error was 0.72 eV (21% of the mean size) in ωB97M-V, 0.85 (25%) in ωB97M(2) and 0.32 (9.4%) in CCSD(T). On the 3 that burn ligands, the mean absolute error was 1.68 eV (2.7% of the mean size) in ωB97M-V, 1.68 (2.7%) in ωB97M(2) and 0.32 (2.1%) in CCSD(T) (on the 1 that gave a value). No scored case had Rh or Ir.", "enthalpy_at_25_°C_eV": {"CCSD(T)": 4.94, "ωB97M-V": 5.03, "ωB97M(2)": 5.62}}}, "doses": [{"dose": "Ir(C2H4)2(acac)", "sum": "Ir(C2H4)2(acac)(g) → Ir(s) + 2 C2H4(g) + 3/2 C2H2(g) + 2 CO(g) + 2 H2(g)", "steps": [{"step": "Ir(C2H4)2(acac)(g) → Ir(C2H4)2(acac)*", "rev-vdW-DF2": [-2.49, 0.0, 3.6, 3.6, 3.6], "r²SCAN+rVV10": [-3.06, 0.0, 3.6, 3.6, 3.6], "optB88-vdW": [-2.48, 0.0, 3.6, 3.6, 3.6], "RPBE": [0.33, 0.33, -7.3, -6.5, -6.0]}, {"step": "Ir(C2H4)2(acac)* → Ir(CH3C(O)CC(CH3)O)(C2H4)2* + H*", "rev-vdW-DF2": [-0.61, 0.67, 8.8, 9.7, 10.4], "r²SCAN+rVV10": [-0.7, 0.67, 8.8, 9.7, 10.4], "optB88-vdW": [-0.52, 0.78, 7.6, 8.8, 9.6], "RPBE": [-0.67, 0.61, 9.4, 10.3, 10.9], "bonds_at_the_saddle": "C–H 1.59 Å", "log10_prefactor": 15.6}, {"step": "Ir(CH3C(O)CC(CH3)O)(C2H4)2* → Ir(C2H4)2* + CH3C(O)CC(CH3)O*", "note": "Its lowest proposed path had no saddle. Any further barrier is the height of a pose on that path over the lowest one.", "rev-vdW-DF2": [-0.29, 0.11, 11.4, 11.6, 11.8], "r²SCAN+rVV10": [-0.39, 0.14, 11.2, 11.4, 11.6], "optB88-vdW": [-0.26, 0.06, 11.9, 12.0, 12.1], "RPBE": [-0.54, 0.1, 11.6, 11.7, 11.9], "log10_prefactor": 12.6}, {"step": "CH3C(O)CC(CH3)O* → CH3C(C)O* + CH3CO*", "rev-vdW-DF2": [-0.19, 0.73, 5.0, 6.3, 7.1], "r²SCAN+rVV10": [-0.17, 0.74, 4.9, 6.2, 7.1], "optB88-vdW": [-0.17, 0.83, 4.0, 5.4, 6.4], "RPBE": [-0.48, 0.88, 3.5, 5.0, 6.0], "bonds_at_the_saddle": "C–C 1.90 Å", "log10_prefactor": 12.7}, {"step": "Ir(C2H4)2* → Ir(C2H4)* + C2H4*", "rev-vdW-DF2": [-0.24, 0.26, 10.0, 10.4, 10.7], "r²SCAN+rVV10": [-0.21, 0.28, 9.7, 10.2, 10.5], "optB88-vdW": [-0.24, 0.27, 9.8, 10.3, 10.6], "RPBE": [-0.31, 0.32, 9.4, 9.9, 10.2], "bonds_at_the_saddle": "Ir–C 2.86 Å", "log10_prefactor": 12.7}, {"step": "CH3C(C)O* → CH3CO* + C*", "rev-vdW-DF2": [-0.16, 0.63, 5.1, 6.3, 7.0], "r²SCAN+rVV10": [-0.36, 0.52, 6.3, 7.2, 7.8], "optB88-vdW": [-0.11, 0.71, 4.3, 5.6, 6.5], "RPBE": [0.12, 0.95, 1.7, 3.4, 4.6], "bonds_at_the_saddle": "C–C 1.96 Å", "log10_prefactor": 11.8}, {"step": "Ir(C2H4)* → Ir* + C2H4*", "rev-vdW-DF2": [0.68, 1.09, 0.6, 2.5, 3.9], "r²SCAN+rVV10": [0.74, 1.11, 0.4, 2.4, 3.8], "optB88-vdW": [0.67, 1.12, 0.3, 2.3, 3.7], "RPBE": [1.04, 1.48, -3.6, -0.9, 1.0], "bonds_at_the_saddle": "Ir–C 2.36 Å", "log10_prefactor": 12.1}, {"step": "CH3CO* → CH2CO* + H*", "times": "2", "rev-vdW-DF2": [0.23, 0.95, 3.2, 4.7, 5.8], "r²SCAN+rVV10": [0.11, 0.88, 3.9, 5.4, 6.4], "optB88-vdW": [0.33, 1.08, 1.8, 3.5, 4.8], "RPBE": [0.49, 1.19, 0.6, 2.6, 4.0], "bonds_at_the_saddle": "C–H 1.48 Å", "log10_prefactor": 13.1}, {"step": "CH2CO* → CHCO* + H*", "times": "2", "rev-vdW-DF2": [-0.23, 0.38, 10.8, 11.3, 11.7], "r²SCAN+rVV10": [-0.17, 0.45, 10.1, 10.7, 11.2], "optB88-vdW": [-0.22, 0.42, 10.3, 10.9, 11.4], "RPBE": [-0.35, 0.26, 12.1, 12.4, 12.6], "bonds_at_the_saddle": "C–H 1.43 Å", "log10_prefactor": 14.7}, {"step": "CHCO* → CO* + CH*", "times": "2", "rev-vdW-DF2": [-1.31, 0.41, 9.4, 10.1, 10.6], "r²SCAN+rVV10": [-1.49, 0.37, 9.9, 10.5, 10.9], "optB88-vdW": [-1.3, 0.44, 9.2, 9.9, 10.4], "RPBE": [-1.37, 0.39, 9.6, 10.3, 10.8], "bonds_at_the_saddle": "C–C 1.66 Å", "log10_prefactor": 13.7}, {"step": "C2H4* → C2H4(g)", "times": "2", "rev-vdW-DF2": [1.39, 1.39, 2.7, 5.1, 6.8], "r²SCAN+rVV10": [1.6, 1.6, 0.4, 3.2, 5.2], "optB88-vdW": [1.35, 1.35, 3.1, 5.5, 7.1], "RPBE": [0.61, 0.61, 11.0, 12.0, 12.7], "log10_prefactor": 17.3}, {"step": "CO* → CO(g)", "times": "2", "rev-vdW-DF2": [2.18, 2.18, -6.5, -2.7, 0.0], "r²SCAN+rVV10": [2.43, 2.43, -9.2, -4.8, -1.8], "optB88-vdW": [2.13, 2.13, -6.0, -2.3, 0.4], "RPBE": [1.8, 1.8, -2.5, 0.7, 2.9], "log10_prefactor": 16.5}, {"step": "C* + H* → CH*", "rev-vdW-DF2": [-0.47, 0.63, 6.5, 7.6, 8.4], "r²SCAN+rVV10": [-0.37, 0.68, 6.0, 7.2, 8.1], "optB88-vdW": [-0.5, 0.66, 6.2, 7.3, 8.2], "RPBE": [-0.54, 0.62, 6.6, 7.7, 8.5], "bonds_at_the_saddle": "C–H 1.53 Å", "log10_prefactor": 13.2}, {"step": "2 CH* → C2H2*", "times": "3/2", "rev-vdW-DF2": [0.63, 1.26, -0.6, 1.8, 3.5], "r²SCAN+rVV10": [0.71, 1.31, -1.2, 1.3, 3.0], "optB88-vdW": [0.56, 1.23, -0.3, 2.0, 3.6], "RPBE": [0.58, 1.23, -0.3, 2.0, 3.6], "bonds_at_the_saddle": "C–C 2.33 Å", "log10_prefactor": 12.9}, {"step": "C2H2* → C2H2(g)", "times": "3/2", "rev-vdW-DF2": [3.06, 3.06, -14.7, -9.2, -5.3], "r²SCAN+rVV10": [3.38, 3.38, -18.1, -12.0, -7.7], "optB88-vdW": [2.89, 2.89, -13.0, -7.7, -4.0], "RPBE": [2.31, 2.31, -6.8, -2.6, 0.3], "log10_prefactor": 17.7}, {"step": "2 H* → H2*", "times": "2", "rev-vdW-DF2": [0.96, 1.01, 4.0, 6.0, 7.3], "r²SCAN+rVV10": [1.18, 1.19, 2.2, 4.4, 6.0], "optB88-vdW": [0.88, 0.95, 4.7, 6.5, 7.8], "RPBE": [0.77, 0.93, 4.9, 6.7, 7.9], "bonds_at_the_saddle": "H–H 0.76 Å", "log10_prefactor": 14.9}, {"step": "H2* → H2(g)", "times": "2", "rev-vdW-DF2": [0.05, 0.05, 11.1, 11.0, 11.0], "r²SCAN+rVV10": [0.06, 0.06, 11.0, 10.9, 10.9], "optB88-vdW": [0.06, 0.06, 11.0, 10.9, 10.9], "RPBE": [-0.02, 0.0, 11.8, 11.6, 11.5], "log10_prefactor": 11.4}, {"step": "Ir* → Ir(s)", "reaction_energy_eV": {"rev-vdW-DF2": -1.83, "r²SCAN+rVV10": -1.93, "optB88-vdW": -1.73, "RPBE": -1.72}}]}]}, "competing_reactions": {"fastest_steps_of_each_reactant_and_ligand": {"Ir(C2H4)2(acac)*": [{"step": "Ir(C2H4)2(acac)* + H* → Ir(C2H4)2* + Hacac*", "note": "Its top isn't a converged saddle, but is held where a learned potential's was.", "rev-vdW-DF2": [-0.41, 0.37, 10.7, 11.3, 11.7], "r²SCAN+rVV10": [-0.48, 0.55, 8.8, 9.7, 10.4], "optB88-vdW": [-0.3, 0.38, 10.6, 11.2, 11.6], "RPBE": [-0.61, 0.12, 13.0, 13.1, 13.1], "log10_prefactor": 14.6}, {"step": "Ir(C2H4)2(acac)* → Ir(CH3C(O)CC(CH3)O)(C2H4)2* + H*", "values": "as above"}, {"step": "Ir(C2H4)2(acac)* → Ir(C2H4)2* + acac*", "note": "Its top is the highest of several saddles.", "rev-vdW-DF2": [-0.51, 0.44, 8.9, 9.6, 10.2], "r²SCAN+rVV10": [-0.61, 0.47, 8.6, 9.4, 10.0], "optB88-vdW": [-0.42, 0.46, 8.7, 9.5, 10.1], "RPBE": [-0.75, 0.32, 10.2, 10.7, 11.1], "bonds_at_the_saddle": "Ir–O 2.61 Å", "log10_prefactor": 13.5}, {"step": "Ir(C2H4)2(acac)* → Ir(C2H4)2(acac)(g)", "rev-vdW-DF2": [2.49, 2.49, -6.1, -1.5, 1.6], "r²SCAN+rVV10": [3.06, 3.06, -12.2, -6.6, -2.6], "optB88-vdW": [2.48, 2.48, -6.0, -1.5, 1.7], "RPBE": [-0.33, 0.0, 13.0, 13.1, 13.1], "log10_prefactor": 20.3}], "C2H4*": [{"step": "C2H4* → CH2CH* + H*", "rev-vdW-DF2": [-0.17, 0.28, 10.9, 11.2, 11.4], "r²SCAN+rVV10": [-0.25, 0.2, 11.7, 11.8, 12.0], "optB88-vdW": [-0.08, 0.4, 9.6, 10.1, 10.5], "RPBE": [-0.06, 0.39, 9.7, 10.2, 10.6], "bonds_at_the_saddle": "C–H 1.48 Å", "log10_prefactor": 13.6}, {"step": "C2H4* → C2H4(g)", "values": "as above"}, {"step": "C2H4* → 2 CH2*", "rev-vdW-DF2": [0.34, 1.45, -1.7, 0.9, 2.8], "r²SCAN+rVV10": [0.27, 1.45, -1.7, 0.9, 2.8], "optB88-vdW": [0.41, 1.52, -2.4, 0.4, 2.3], "RPBE": [0.42, 1.54, -2.6, 0.2, 2.1], "bonds_at_the_saddle": "C–C 2.07 Å", "log10_prefactor": 13.7}], "acac*": [{"step": "acac* → CH3C(O)CC(CH3)O* + H*", "rev-vdW-DF2": [-0.39, 0.5, 9.4, 10.2, 10.7], "r²SCAN+rVV10": [-0.48, 0.52, 9.2, 10.0, 10.5], "optB88-vdW": [-0.36, 0.51, 9.2, 10.0, 10.6], "RPBE": [-0.46, 0.32, 11.2, 11.7, 12.0], "bonds_at_the_saddle": "C–H 1.48 Å", "log10_prefactor": 14.5}, {"step": "acac* → CH3C(CH)O* + CH3CO*", "rev-vdW-DF2": [-0.71, 0.39, 9.1, 9.8, 10.3], "r²SCAN+rVV10": [-0.8, 0.41, 9.0, 9.7, 10.2], "optB88-vdW": [-0.7, 0.37, 9.3, 10.0, 10.4], "RPBE": [-0.94, 0.36, 9.5, 10.1, 10.6], "bonds_at_the_saddle": "C–C 2.10 Å", "log10_prefactor": 13.2}]}, "the_precursor_alone": {"about": "One dose and purge of the precursor on the clean face at 400 °C, in rev-vdW-DF2's simulation.", "gases_given_off_less_taken_up_per_nm2": {"H2(g)": 7.9, "CO(g)": 3.4, "Ir(C2H4)2(acac)(g)": -1.8, "C2H4(g)": 1.7, "C2H2(g)": 1.2, "Hacac(g)": 0.11, "CH2CO(g)": 0.0063}, "left_on_each_nm2": {"C*": 3.2, "CH*": 1.2, "C2*": 0.9, "CHC*": 0.27}, "one_of_its_routes": "Ir(C2H4)2(acac)(g) → Ir(s) + 2 C2H4(g) + 2 CO(g) + 5/2 H2(g) + 2 CH* + C*", "steps": [{"step": "Ir(C2H4)2(acac)(g) → Ir(C2H4)2(acac)*", "values": "as above"}, {"step": "Ir(C2H4)2(acac)* → Ir(CH3C(O)CC(CH3)O)(C2H4)2* + H*", "values": "as above"}, {"step": "Ir(CH3C(O)CC(CH3)O)(C2H4)2* → Ir(C2H4)2* + CH3C(O)CC(CH3)O*", "values": "as above"}, {"step": "CH3C(O)CC(CH3)O* → CH3C(C)O* + CH3CO*", "values": "as above"}, {"step": "Ir(C2H4)2* → Ir(C2H4)* + C2H4*", "values": "as above"}, {"step": "CH3C(C)O* → CH3CO* + C*", "values": "as above"}, {"step": "Ir(C2H4)* → Ir* + C2H4*", "values": "as above"}, {"step": "CH3CO* → CH2CO* + H*", "times": "2", "values": "as above"}, {"step": "CH2CO* → CHCO* + H*", "times": "2", "values": "as above"}, {"step": "CHCO* → CO* + CH*", "times": "2", "values": "as above"}, {"step": "C2H4* → C2H4(g)", "times": "2", "values": "as above"}, {"step": "CO* → CO(g)", "times": "2", "values": "as above"}, {"step": "2 H* → H2*", "times": "5/2", "values": "as above"}, {"step": "H2* → H2(g)", "times": "5/2", "values": "as above"}, {"step": "Ir* → Ir(s)", "values": "as above"}]}, "by_thermodynamics": {"about": "Each reactant's most favourable overall reaction by itself or with the film, whatever its rate, among the calculated solids and this network's gases, by rev-vdW-DF2's free energy at 300 °C.", "Ir(C2H4)2(acac)": {"reaction": "Ir(C2H4)2(acac)(g) → Ir(s) + 17/4 C(s) + CO2(g) + 15/4 CH4(g)", "electronic energy, and free energy at 200, 300 and 400 °C with each gas at 1 bar, in eV": {"rev-vdW-DF2": [-4.35, -6.82, -7.28, -7.73], "r²SCAN+rVV10": [-4.37, -6.84, -7.31, -7.76], "optB88-vdW": [-4.28, -6.75, -7.21, -7.66], "RPBE": [-4.21, -6.68, -7.14, -7.59]}, "agreement": "The functionals agree on the sign at 300 °C, where they differ by up to 0.17 eV, or 2% of its mean size."}, "Si2H6": {"reaction": "6 Ir(s) + Si2H6(g) → 2 Ir3Si(s) + 3 H2(g)", "electronic energy, and free energy at 200, 300 and 400 °C with each gas at 1 bar, in eV": {"rev-vdW-DF2": [-3.38, -4.38, -4.56, -4.74], "r²SCAN+rVV10": [-3.64, -4.63, -4.82, -5.0], "optB88-vdW": [-3.03, -4.03, -4.21, -4.39], "RPBE": [-3.05, -4.04, -4.22, -4.41]}, "agreement": "The functionals agree on the sign at 300 °C, where they differ by up to 0.61 eV, or 14% of its mean size."}}, "decomposition_in_the_gas": {"method": "Single points in Gaussian bases in our DFT code, on PBE0-D3(BJ) structures, for the single steps that a search with the learned potential OrbMol-v2 found likeliest. Saddles have transition-state theory's rates, and bonds that break without one a ceiling, from rejoining at every collision. The rates are for 10 Pa of the vapour in 100 Pa of N2, and are forward ones alone, so less is lost where the products rejoin. Surfaces, chains and routes of several steps aren't counted, and can be far faster. Against 5 measured rates of silanes' and aluminium alkyls' eliminations at high pressure, the rates were off by a mean factor of 18.1 in ωB97M-V, 19.8 in PBE0-D3(BJ) and 86.0 in r²SCAN-D4. As free-energy barriers, in ωB97M-V, 8 differences between them of over 0.2 eV (0.68 on average) were 29% off, and 100% had the right sign. So ωB97M-V missed our pass mark (tenfold, with differences under 50% off and 85% right in sign). No transition metal's rate was checked, nor the slowing at low pressure. These rates aren't in the simulation.", "Ir(C2H4)2(acac)": {"no_result": "It isn't given here."}, "Si2H6": {"fastest_at_400_°C": "Si2H6 → SiH4 + SiH2", "doubts": ["Some of these results are doubtful; see the notes after them."], "log10 of the calculated channels' forward rate per second at 200, 300 and 400 °C": {"ωB97M-V": [-7.6, -3.8, -1.2], "PBE0-D3(BJ)": [-9.8, -5.4, -2.5], "r²SCAN-D4": [-9.9, -5.5, -2.6], "ωB97M(2)": [-8.0, -4.1, -1.5], "CCSD(T)": [-8.0, -4.1, -1.5]}, "notes_on_the_results": {"doubts": ["This molecule is one of the check's. At 327 °C and high pressure, ωB97M-V's rate for single molecules is 25 times too fast."]}}}}, "simulated_growth": {"about": "Simulated every 25 °C. Growth is the metal's atoms a nm² in the last cycle, and counts from 0.15. It's unlimited, as in chemical vapour deposition, if it's over 30 or if a dose of the precursor by itself still deposits over a quarter as much after 200 to 1,900 s of it, on the shared steps, which lack any traps or routes that this cycle's add. That deposit may then still be changing, by tenfold or more. What one reactant deposits otherwise is named at about that share, and etching is a net loss of the metal. Such rates assume an endless supply of gas. Self-limited growth needn't be saturated, since the cycle may clear the residues that stop a reactant by itself. A window is where growth is self-limited, the metal's share of the deposit is within 9 at.% of the film's, the precursor doesn't go on depositing with its residues, and no foreign solid is named. One is named only if it's favoured at the end of every dose (in unlimited growth, of the precursor's), among the elements and the incomplete set of compounds, nearly all binary, that were calculated. The face also has to hold over one atom a nm² of each of its foreign elements, even if only in whole ligands, so a solid may be favoured within a window too. Of several, the one that gains most for each of its atoms is named, though another may be more stable. All four functionals put every checked deposition from a halide, a carbonyl or RuO4 too far uphill, by about half of its enthalpy's mean size, so a lack of growth, or etching, may be false even where they agree.", "doubt": "The precursor's carbon has no sink in the model's main runs, so any that stays shuts the face, and limits the growth by assumption. A lack of deposition by the precursor alone, or a window's upper end, is therefore no sign that it's stable. In the other limit, if its carbon can also become graphite with no barrier, which may be too easy, the precursor alone first goes on depositing at 150 °C in rev-vdW-DF2. Only bare C atoms and chains become graphite, so any other fragments can jam the face, and delay that by over 100 K.", "rev-vdW-DF2": {"outcomes": {"50 °C": "no growth of Ir, with solid Ir3Si5 favoured", "75 °C": "no growth of Ir, with solid Ir3Si4 favoured", "100 to 325 °C": "no growth of Ir, with solid SiC favoured", "350 to 650 °C": "unlimited growth, with solid SiC favoured"}, "°C": [100, 150, 200, 250, 300, 350, 400], "Ir in a cycle": [0, 0, 0, 0.0083, 0.066, 0.26, 0.45], "Ir from the precursor alone, with no sink for its carbon": [0.024, 0, 0, 0, 0.037, 0.18, 0.4], "Ir from the precursor alone, if its residues can form solids, and its carbon graphite, with no barrier": [0.028, 0.17, 2.0, 25, 220, 1400, 6400], "C left in broken ligands by its first dose": [9.4, 9.5, 10, 11, 9.8, 8.1, 6.7], "at_325_°C_where_the_cycles_give_no_growth": {"left_on_each_nm2": {"Si*": 16, "CH*": 4.3, "C*": 1.4, "CHC*": 0.65}, "most_limiting_step": "C2H2* → C2H2(g), in the dose and purge of Si2H6. Its barrier on the bare face is 3.06 eV. Made ten times faster both ways, it raises the growth a few cycles later from 0.15 to 0.52, the most of 20 tried that pile up no residue. Over the last 20 of 200 more cycles the mean growth is 0.52 with that haste, and 0.15 without."}}, "r²SCAN+rVV10": {"outcomes": {"50 °C": "no growth of Ir, with solid Ir3Si5 favoured", "75 °C": "no growth of Ir, with solid Ir3Si4 favoured", "100 to 325 °C": "no growth of Ir, with solid SiC favoured", "350 to 650 °C": "unlimited growth, with solid SiC favoured"}, "°C": [100, 150, 200, 250, 300, 350, 400], "Ir in a cycle": [0, 0, 0, 0, 0.034, 0.17, 0.49], "Ir from the precursor alone, with no sink for its carbon": [0.016, 0, 0, 0, 0.021, 0.11, 0.4], "Ir from the precursor alone, if its residues can form solids, and its carbon graphite, with no barrier": [0.017, 0.031, 0.45, 4.9, 44, 300, 1600], "C left in broken ligands by its first dose": [11, 11, 11, 9.8, 10, 9.6, 8.7], "at_325_°C_where_the_cycles_give_no_growth": {"left_on_each_nm2": {"Si*": 17, "CH*": 7.0, "CHC*": 0.74, "C*": 0.39}, "most_limiting_step": "C2H2* → C2H2(g), in the dose and purge of Si2H6. Its barrier on the bare face is 3.38 eV. Made ten times faster both ways, it raises the growth a few cycles later from 0.083 to 0.23, the most of 20 tried that pile up no residue. Over the last 20 of 200 more cycles the mean growth is 0.23 with that haste, and 0.083 without."}}, "optB88-vdW": {"outcomes": {"50 °C": "no growth of Ir, with solid Ir4Si5 favoured", "75 °C": "no growth of Ir, with solid Ir3Si4 favoured", "100 to 275 °C": "no growth of Ir, with solid SiC favoured", "300 to 650 °C": "unlimited growth, with solid SiC favoured"}, "°C": [100, 150, 200, 250, 300, 350, 400], "Ir in a cycle": [0.0095, 0, 0, 0.016, 0.22, 1.1, 2.3], "Ir from the precursor alone, with no sink for its carbon": [0.018, 0, 0, 0.006, 0.094, 0.7, 2.2], "Ir from the precursor alone, if its residues can form solids, and its carbon graphite, with no barrier": [0.018, 0.24, 2.7, 32, 280, 1700, 7500], "still_changing_in_the_last_cycle": "100 °C", "C left in broken ligands by its first dose": [9.1, 9.1, 13, 14, 14, 10, 5.5], "at_275_°C_where_the_cycles_give_no_growth": {"left_on_each_nm2": {"Si*": 17, "CH3C(C)O*": 3.4, "CH*": 2.2, "CH2C*": 0.22}, "most_limiting_step": "C2H2* → C2H2(g), in the dose and purge of Si2H6. Its barrier on the bare face is 2.89 eV. Made ten times faster both ways, it raises the growth a few cycles later from 0.067 to 0.2, the most of 16 tried that pile up no residue. Over the last 20 of 200 more cycles the mean growth is 0.2 with that haste, and 0.067 without."}}, "RPBE": {"outcomes": {"50 to 375 °C": "no growth of Ir, with solid Ir3Si4 favoured", "400 °C": "no growth of Ir, with solid Ir4Si5 favoured", "425 to 650 °C": "no growth of Ir, with solid Ir3Si4 favoured"}, "°C": [100, 150, 200, 250, 300, 350, 400], "Ir in a cycle": [0, 0, 0, 0, 0, 0, 0], "Ir from the precursor alone, with no sink for its carbon": [0, 0, 0, 0, 0, 0, 0], "Ir from the precursor alone, if its residues can form solids, and its carbon graphite, with no barrier": [0, 0, 0, 0, 0, 0, 0], "C left in broken ligands by its first dose": [0, 0, 0, 0, 0, 0, 0], "at_400_°C_where_the_cycles_give_no_growth": {"left_on_each_nm2": {"Si*": 16}, "most_limiting_step": "Ir(C2H4)2(acac)* → Ir(C2H4)2* + acac*, in the dose and purge of Ir(C2H4)2(acac). Its barrier on the bare face is 0.32 eV. Made ten times faster both ways, it raises the growth a few cycles later from 4.4e-07 to 2.7e-06, the most of 18 tried that pile up no residue. Over the last 20 of 200 more cycles the mean growth is 2.7e-06 with that haste, and 4.4e-07 without."}}, "rev-vdW-DF2, if every adsorbate crowds every other": {"50 to 75 °C": "no growth of Ir, with solid IrSi favoured", "100 to 300 °C": "no growth of Ir, with solid C favoured", "325 to 650 °C": "no growth of Ir, with solid IrSi favoured"}}, "one_simulated_cycle": {"about": "Cycle 100 of rev-vdW-DF2's simulation at 350 °C, on each nm². Only the largest amounts are given.", "doses": [{"dose": "Ir(C2H4)2(acac)", "gases_given_off_less_taken_up": {"C2H4(g)": 0.5, "CO(g)": 0.46, "Ir(C2H4)2(acac)(g)": -0.26, "H2(g)": 0.21, "C2H2(g)": 0.18}, "left_after_its_purge": {"Si*": 16, "CH*": 3.5, "C*": 1.8, "CHC*": 0.62, "C2*": 0.57, "CH2C*": 0.086}}, {"dose": "Si2H6", "gases_given_off_less_taken_up": {"H2(g)": 0.34, "C2H2(g)": 0.24, "CO(g)": 0.062}, "left_after_its_purge": {"Si*": 16, "CH*": 2.7, "C*": 2.3, "C2*": 0.68, "CHC*": 0.51}}]}, "simulated_window_up_to_400_°C": {"rev-vdW-DF2": "none", "r²SCAN+rVV10": "none", "optB88-vdW": "none", "RPBE": "none", "agreement": "No functional has one.", "rev-vdW-DF2, if every adsorbate crowds every other": "none"}}